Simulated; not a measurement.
{"formula": "PtAsS4", "space_group": "C2/m", "property": "Bader charges", "method": {"name": "r²SCAN+rVV10, with Bader's analysis of the density", "program": "our DFT code", "known_error": "In our tests on over 100 crystals, our DFT code's and VASP's mean charges of an element differed by 0.01 e in the median, and by about 0.3 e at most, in perchlorates, where our DFT code's match a calculation with all the electrons."}, "notes": ["Sites are numbered by element in the order of the structure's list, and are given only where an element's atoms differ by 0.05 e or more.", "A Bader charge is not an oxidation state: in a salt it's usually smaller, and in an alloy it also counts how the atoms share the space.", "Our own script averages the atoms' charges, and gives any maximum of the density on a bond between two like atoms of a non-metal or metalloid to those atoms.", "Electrons between the atoms, as in an electride, count as an atom's unless the density has a maximum there.", "The values leave out spin–orbit coupling."], "values": {"mean_charges_e": {"Pt": 0.55, "As": 0.99, "S": -0.39}, "charges_of_unlike_sites_e": {"S1": -0.43, "S2": -0.34}, "mean_basin_volumes_Å3": {"Pt": 15.3, "As": 13.5, "S": 22.7}}, "structure": {"cell": {"a": 11.576, "b": 3.465, "c": 6.03, "beta": 99.13}, "sites": [["Pt", "2a", 0, 0, 0], ["As", "2d", 0, 0.5, 0.5], ["S", "4i", 0.1218, 0, 0.358], ["S", "4i", 0.3831, 0, 0.1207]], "relaxed_in": "r²SCAN+rVV10", "starting_structure": "a calculated one from the Alexandria database"}, "ground_state": {"method": "r²SCAN+rVV10", "program": "our DFT code", "energy_above_hull_meV_per_atom": 74, "magnetic_order": "none"}, "run_times": {"this_property": ["Our DFT code, r²SCAN+rVV10 single point with Bader charges (6 atoms, 768 k-points): 9 s on 16 vCPUs (AMD EPYC)."]}}